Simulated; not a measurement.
{"formula": "Ti4Mn3Ru", "space_group": "Pmmm", "property": "magnetic ordering temperature, exchange couplings and magnons", "method": {"name": "r²SCAN linear response, with a classical Monte Carlo", "program": "The DFT code and UppASD 6.0.2"}, "notes": ["The spins are turned slightly, with all the electrons free to relax, and the energy is mapped on E = −Σ J e·e over pairs of unit vectors, so a positive J favours parallel spins.", "The Curie–Weiss temperature is much rougher than an ordering temperature, and can have the wrong sign where couplings compete.", "A coupling's neighbours are the number of such pairs that an atom of its first site has, on average.", "An element's sites are numbered as they come in the structure.", "The remaining notes are on the crystal's structure and ground state.", "r²SCAN can give a metal moments that are too large, or that the real one lacks, and can choose the wrong order."], "caution": "Some of these results are doubtful; see the notes after them.", "values": {"curie_temperature_K": 784, "mean_field_temperature_K": 1090, "curie_weiss_temperature_K": 971, "model_keeps_the_order": true, "magnon_bandwidth_meV": 754, "mean_spins_with_what_they_induce_μB": {"Mn1": 1.24, "Mn2": 1.74}, "chief_couplings": [{"pair": "Mn1–Mn2", "distance_Å": 2.99, "neighbours": 4, "J_meV": 40.1}, {"pair": "Mn1–Mn2", "distance_Å": 4.27, "neighbours": 8, "J_meV": 5.0}, {"pair": "Mn1–Mn2", "distance_Å": 9.14, "neighbours": 4, "J_meV": -2.8}, {"pair": "Mn1–Mn1", "distance_Å": 3.04, "neighbours": 2, "J_meV": 44.3}, {"pair": "Mn2–Mn2", "distance_Å": 3.04, "neighbours": 2, "J_meV": 26.6}, {"pair": "Mn2–Mn2", "distance_Å": 4.19, "neighbours": 1, "J_meV": 9.7}, {"pair": "Mn2–Mn2", "distance_Å": 4.28, "neighbours": 2, "J_meV": 6.3}, {"pair": "Mn2–Mn2", "distance_Å": 5.18, "neighbours": 2, "J_meV": 8.8}, {"pair": "Mn2–Mn2", "distance_Å": 5.25, "neighbours": 4, "J_meV": 5.0}]}, "structure": {"cell": {"a": 3.04, "b": 4.278, "c": 8.601}, "sites": [["Ti", "1a", 0, 0, 0], ["Ti", "1c", 0, 0, 0.5], ["Ti", "2r", 0, 0.5, 0.2498], ["Mn", "1f", 0.5, 0.5, 0], ["Mn", "2s", 0.5, 0, 0.2437], ["Ru", "1h", 0.5, 0.5, 0.5]], "relaxed_in": "r²SCAN", "starting_structure": "a calculated one from the Alexandria database"}, "ground_state": {"method": "r²SCAN", "program": "dft", "energy_above_hull_meV_per_atom": 1, "magnetic_order": "ferrimagnetic"}, "notes_on_the_results": {"notes": ["In this calculation it is a metal. The moments on Ti1 (0.96 μB), Ti2 (0.56 μB) and Ti3 (0.79 μB) count as induced, and not as spins. Induced moments are by Hirshfeld's partitioning. The spins of Mn2 are given the atoms' own moments, by Hirshfeld's partitioning, since the DFT code's figure for the moment that turns with each is much smaller, or of the other sign. The magnons depend on that choice, and are rough.", "All of one atom's couplings add up to: Mn1 +348, Mn2 +235 meV. The model fades them out between 12 and 24 Å, and each sum is of the faded ones, though the chief couplings are given whole.", "In the model this order is stable against every small turn, so no spiral, canting or other order lies lower.", "The magnons are from linear spin-wave theory without anisotropy, and the stiffness D of ħω = Dq² is 890 meV Å², the geometric mean of three principal values that run from 340 to 1500. That is an exchange stiffness A of 8.4 pJ/m. The stiffness is for the crystal's own net moment, which is 0.56 times the sum of the model's spins. But the long waves depend too much on distant couplings for that to be given as a value. The higher magnons would be broadened by the electrons' spin flips.", "The response is on a k-mesh of 768 points, with a smearing of 0.1 eV.", "A metal's distant couplings converge slowly. In our test on 142 metals of up to 16 atoms, by the force theorem, a k-mesh 1.5 times as fine, with the couplings faded out by 36 Å, changed the mean-field temperature by a median 1%. It changed those stiffnesses and magnon speeds that we would give as values by a median 3%, and one in ten by over 14%, and it reversed the order's stability against small turns in 9 of the metals."]}, "run_times": {"this_property": ["r²SCAN single point (8 atoms, 140 k-points, spin-polarised, light settings): 7 s on 4 vCPUs (AMD EPYC).", "r²SCAN single point with exchange couplings (8 atoms, 768 k-points, spin-polarised): 8.8 min on 8 vCPUs (Intel Xeon).", "UppASD, classical Heisenberg Monte Carlo temperature scan with the model's ground state and spin waves (3 spins and 2,356 couplings per cell, supercells of some thousands of spins): 6.8 min on 4 vCPUs (AMD EPYC).", "Together these used 98 vCPU-minutes."]}}